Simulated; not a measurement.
{"formula": "CoAl2TeO8", "space_group": "Cmmm", "property": "refractive index and optical absorption", "method": {"name": "r²SCAN+U by independent particles, moved to HSE06's gap, without excitons, local fields, phonons or spin–orbit coupling", "program": "dft", "known_error": "We have no test on magnets, and in our tests on 54 other crystals with direct gaps over 1.2 eV, it missed the refractive index measured below the gap by 3% on average."}, "notes": ["The onsets share the error of HSE06's gap. In our tests on 44 magnetic insulators of 3d metals, HSE06 missed the measured gap, mostly an edge of absorption, by 0.7 eV on average, and was usually too wide.", "The remaining notes are on the crystal's structure and ground state.", "In our tests on oxides, the gap in r²SCAN with a U missed measured ones by 0.5 eV on average, and was about as often too wide as too narrow.", "r²SCAN+U can choose the wrong magnetic order, or give one to a crystal that really has none."], "caution": "Some of these results are doubtful; see the notes after them.", "values": {"refractive_index_at_long_wavelengths": 2.28, "electronic_permittivity": 5.21, "refractive_index_at_589_nm": 2.69, "refractive_index_at_589_nm_by_polarisation": {"along a": 3.4, "along b": 2.17, "along c": 2.33}, "birefringence_at_long_wavelengths": 0.496, "birefringence_at_589_nm": 1.231, "abbe_number": null, "onset_of_direct_absorption_at_1_per_μm_eV": 2.35, "onset_above_band_gap_eV": 0.33, "onset_of_direct_absorption_at_10_per_μm_eV": 2.39, "direct_absorption_at_589_nm_per_μm": 0, "efficiency_of_an_ideal_solar_cell_0.5_μm_thick_by_direct_absorption_percent": 13.1}, "structure": {"cell": {"a": 6.134, "b": 6.361, "c": 5.801}, "sites": [["Co", "2a", 0, 0, 0], ["Al", "4l", 0, 0.5, 0.2414], ["Te", "2d", 0, 0, 0.5], ["O", "4g", 0.2996, 0, 0], ["O", "4h", 0.3106, 0, 0.5], ["O", "8n", 0, 0.1952, 0.247]], "relaxed_in": "r²SCAN+U (U = 2.3 eV on Co)", "starting_structure": "a calculated one from the Alexandria database"}, "ground_state": {"method": "r²SCAN+U", "program": "dft", "energy_above_hull_meV_per_atom": 76, "magnetic_order": "antiferromagnetic"}, "notes_on_the_results": {"notes": ["Every transition is moved up by 1.24 eV, which makes the least direct gap 2.31 eV, as in HSE06. The band gap in HSE06 is 2.02 eV, and without phonons nothing is absorbed between the two.", "The transition across r²SCAN+U's least direct gap is forbidden or nearly so: its Kane energy 2|p|²/m is under 0.01 eV. The first transition at that point whose mean Kane energy is 1 eV or more lies 2.16 eV higher. But absorption is strong just above that gap, so the transition across the least direct gap doesn't describe the edge.", "Some polarisation reaches 1 per μm at 2.33 eV, and at 2.69 eV all of them do, a spread of 0.36 eV. By axis, it is first reached at 2.33 eV along a, 2.69 eV along b and 2.63 eV along c.", "Up to 9 eV, the mean ε₂, smoothed, has peaks of 6.7 at 2.5 eV, 3.5 at 4.4 eV and 4.4 at 6.1 eV.", "The mean index doesn't rise from 656 nm to 486, where it is 2.53 and 1.55, so it has no Abbe number.", "Sunlight (AM1.5G) offers 14.2 mA/cm² above the band gap of 2.02 eV, of which a film 500 nm thick on a mirror, with no reflection at its front, absorbs 8.4 by direct transitions. With only the radiative loss of a perfect absorber with that gap, a film's efficiency would be 13.1%. That is as uncertain as the absorption near the edge.", "The shift exceeds the gap that it corrects, so the strength of the absorption near the edge is uncertain. Where that absorption is strong, the index is uncertain too, even at long wavelengths. In a magnet one shift for all transitions is crude, and those within an ion's own shell, which colour many such crystals, are missing. If p, d or f levels of Te form a band edge, spin–orbit coupling mixes them, which can brighten a weak or forbidden transition, though not one that parity forbids, and can shrink the spread between polarisations."]}, "run_times": {"this_property": ["HSE06 single point with band energies (24 atoms, 36 k-points, bands at 8 k-points, spin-polarised): 67 s on 16 vCPUs (AMD EPYC).", "r²SCAN+U single point with independent-particle optics, 2 runs (24 atoms, 180 k-points, spin-polarised): 45 s (1 k-point for the optics, 39 empty bands) and 10 min (67 empty bands) on 16 vCPUs (AMD EPYC).", "Together these used 3.3 vCPU-hours."]}}